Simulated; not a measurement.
{"formula": "HfZr3Zn4", "space_group": "P4/mmm", "property": "orbital make-up of the electronic states", "method": {"name": "r²SCAN, with Löwdin's projections of the states", "program": "our DFT code", "known_error": "In our tests on 61 crystals, our DFT code and VASP agreed within 0.05 eV on a centre and 1 point on a share nine times in ten, but another choice of orbitals often changes a share by 10 to 60% of itself, and typically moves a centre by 0.1 eV, or by 0.3 for an early metal's d and 0.7 for a metal's p."}, "notes": ["Our DFT code projects the states on free atoms' orbitals, made orthogonal by Löwdin's method, and our own script averages over energy, so counts and shares are approximate.", "A shell's centre is the mean energy of the middle 80% of its filled states, over all its element's atoms, and its marks are the means around their 10% and 90% points. Its count includes its share of the bonds, so a formally empty shell has one too.", "In our tests against measurement (in arXiv:1505.05245 and arXiv:2007.11150), r²SCAN put the d states of Zn and Cd 1.6 to 3.2 eV too high.", "Energies are from the Fermi level, and states are counted down to −17 eV. A shell may have gaps between its marks, so its centre is a mean and needn't be a level. Weight in a distant band can pull a mark far out, and the centre too.", "Densities of states are of both spins, and are converged to about 5%, except beside narrow peaks and in dips. Those at the Fermi level are averaged over about 0.1 eV, so beside a steep edge they take in its tail.", "The rest of the states lies in shells that aren't named, such as most elements' outer s, or in no orbital, as between the atoms. Most metals' empty p shells aren't projected on, so their neighbours' counts and shares take in part of that weight.", "These states are calculated without spin–orbit coupling, which would split Hf 5d."], "values": {"filled_shells": {"Hf 5d": {"electrons_per_atom": 3.6, "centre_eV": -1.98, "lower_mark_eV": -5.4, "upper_mark_eV": -0.4}, "Zr 4d": {"electrons_per_atom": 3.5, "centre_eV": -1.72, "lower_mark_eV": -5.0, "upper_mark_eV": -0.4}, "Zn 3d": {"electrons_per_atom": 9.9, "centre_eV": -7.33, "lower_mark_eV": -7.5, "upper_mark_eV": -7.1}}, "states_at_the_fermi_level_per_eV_per_atom": 0.17, "mean_states_per_eV_per_atom_in_ranges_from_the_fermi_level": {"−1.5 to 0 eV": 0.74, "−0.3 to 0 eV": 0.39, "0 to 0.3 eV": 0.17, "0 to 1.5 eV": 0.64}, "shares_at_the_fermi_level_percent": {"Zr 4d": 60, "Hf 5d": 16, "Zn 3d": 1, "the rest": 22}, "states_at_the_fermi_level_per_eV_per_atom_of_its_element": {"Hf 5d": 0.22, "Zr 4d": 0.27, "Zn 3d": 0.004}}, "structure": {"cell": {"a": 3.309, "c": 13.267}, "sites": [["Hf", "1a", 0, 0, 0], ["Zr", "1b", 0, 0, 0.5], ["Zr", "2g", 0, 0, 0.2483], ["Zn", "2h", 0.5, 0.5, 0.1207], ["Zn", "2h", 0.5, 0.5, 0.3743]], "relaxed_in": "r²SCAN", "starting_structure": "a calculated one from the Alexandria database"}, "ground_state": {"method": "r²SCAN", "program": "our DFT code", "energy_above_hull_meV_per_atom": 8, "magnetic_order": "none"}, "notes_on_the_results": {"notes": ["Within 1.5 eV of the Fermi level the density of states, per eV and atom and averaged over about 0.1 eV, is highest (1.34) at −0.60 eV. It stays above half of that from −0.97 to −0.33 eV. Within 1.5 eV of the Fermi level it is lowest (0.12) at +0.10 eV."]}, "run_times": {"this_property": ["Our DFT code, r²SCAN single point with density of states (8 atoms, 363 k-points, 2,000-point k-mesh for the density of states): 16 s on 16 vCPUs (AMD EPYC)."]}}